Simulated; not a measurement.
{"formula": "MgZn2Ti3O8", "space_group": "C2/m", "property": "band gap", "method": {"name": "HSE06, without phonons or spin–orbit coupling", "program": "dft", "known_error": "In our tests on seven magnetic oxides of Ti or V, HSE06's gap was 0.9 to 2.2 eV wider than the measured one."}, "notes": ["Whether the gap is direct is judged in the zone of the magnetic cell, which is twice as large as the crystal's primitive cell and folds its bands.", "HSE06 can hold up moments and open a false gap in a compound that is really a metal, as many with one d electron or a mixed valence are.", "The remaining notes are on the crystal's structure and ground state.", "r²SCAN+U can choose the wrong magnetic order, or give one to a crystal that really has none.", "A U can give moments to a compound with one d electron that really has none, as it does the metal SrVO₃, and VO₂, whose ions really pair.", "With a U, an order of the d orbitals can distort a crystal far more than it really does."], "caution": "The crystal's structure or ground state is in some doubt; see the notes after the results.", "structure": {"cell": {"a": 10.315, "b": 6.004, "c": 5.97, "beta": 124.6}, "sites": [["Mg", "2a", 0, 0, 0], ["Zn", "4i", 0.3775, 0, 0.1325], ["Ti", "2c", 0, 0, 0.5], ["Ti", "4f", 0.25, 0.25, 0.5], ["O", "4i", 0.2374, 0, 0.7284], ["O", "4i", 0.2444, 0, 0.2756], ["O", "8j", 0.0066, 0.2275, 0.2668]], "relaxed_in": "r²SCAN+U (U = 1.4 eV on Ti)", "starting_structure": "a calculated one from the Materials Project"}, "values": {"band_gap_eV": 1.56, "gap_type": "indirect", "least_direct_gap_eV": 1.76, "sizes_of_the_largest_moments_within_atomic_spheres_μB": {"Ti": 0.62}}, "ground_state": {"method": "r²SCAN+U", "program": "dft", "energy_above_hull_meV_per_atom": 32, "band_gap_eV": 0.77, "magnetic_order": "antiferromagnetic"}, "notes_on_the_results": {"notes": ["The remaining notes are on the crystal's structure and ground state.", "The crystal's relaxation began in space group R-3m with 14 atoms in the primitive cell, and didn't keep that symmetry.", "Learned potentials relaxed some other structures of this formula and put them higher, and DFT didn't calculate them, so one may still be lower."]}, "run_times": {"this_property": ["HSE06 single point with band energies (28 atoms, 24 k-points, bands at 4 k-points, spin-polarised): 1.8 min on 16 vCPUs (AMD EPYC)."]}}